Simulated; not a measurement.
{"formula": "Rb2KUF6", "space_group": "P2_1/c", "property": "electric field gradients and quadrupole couplings", "method": {"name": "r²SCAN+U (U = 1 eV on uranium)", "program": "dft", "known_error": "In our tests on 74 crystals, none a known magnet or with a U, 83 quadrupole couplings lay typically 10% from the measured ones, but small ones can be far off, and in four salts with nearly degenerate d orbitals Fe's Mössbauer splittings were mostly 1.6 to 3 times too large."}, "notes": ["The gradients are for atoms at rest. Vzz is the tensor's principal value of largest size. A coupling is the size of eQVzz/h, for the isotope's tabulated quadrupole moment Q (Stone, IAEA, INDC(NDS)-0833, 2021). A site's number counts its element's sites in the structure's order.", "Spin–orbit coupling is left out, which can move the gradients at and beside U. In our tests it moved some heavy elements' by next to nothing, and Bi's in Bi₂Se₃ by over half.", "The gradients are those of the magnetic state, whose order, uneven filling of the orbitals or slight distortion can give a site a gradient or an asymmetry that the structure's symmetry forbids. Where it makes a site's atoms differ, the largest is given. An NQR line leaves out the hyperfine field of that order, which would split it.", "The remaining notes are on the crystal's structure and ground state.", "The ground state's moments on uranium are the spins alone, without the orbital moments that spin–orbit coupling brings. The real moments on uranium, and their order, may be quite different, or they may vanish.", "In our tests on UO₂, CeO₂ and CeF₃, the gap in r²SCAN+U was about 1 to 3 eV too narrow (against the measured gaps in Chen and Kaltsoyannis, J. Phys. Chem. C 126, 11426, 2022; Lukens et al., Chemical Science, 2023; and Itoh et al., Journal of Luminescence, 2009).", "With spin–orbit coupling a gap in r²SCAN+U is usually too narrow, so it needn't be nearer the real one than the gap without.", "r²SCAN+U can choose the wrong magnetic order, or give one to a crystal that really has none."], "caution": "Some of these results are doubtful; see the notes after them.", "values": {"sites": {"Rb": {"Vzz_1e21_V_per_m2": -3.04, "asymmetry": 0.91, "isotope": "87Rb", "quadrupole_coupling_size_MHz": 9.81, "highest_NQR_line_MHz": 5.54}, "K": {"Vzz_1e21_V_per_m2": -0.9, "asymmetry": 0.1, "Vzz_axis": "at 33° to its shortest bond (to F)", "isotope": "39K", "quadrupole_coupling_size_MHz": 1.31, "highest_NQR_line_MHz": 0.655}, "U": {"Vzz_1e21_V_per_m2": null}, "F1": {"Vzz_1e21_V_per_m2": -0.78, "asymmetry": 0.57}, "F2": {"Vzz_1e21_V_per_m2": 0.81, "asymmetry": 0.92}, "F3": {"Vzz_1e21_V_per_m2": 0.81, "asymmetry": 0.13}}}, "structure": {"cell": {"a": 6.609, "b": 6.832, "c": 11.34, "beta": 124.38}, "sites": [["Rb", "4e", 0.2263, 0.0528, 0.7454], ["K", "2a", 0, 0, 0], ["U", "2d", 0.5, 0, 0.5], ["F", "4e", 0.1681, 0.1896, 0.4499], ["F", "4e", 0.2463, 0.7264, 0.4328], ["F", "4e", 0.3769, 0.0513, 0.2656]], "relaxed_in": "r²SCAN+U (U = 1 eV on uranium)", "starting_structure": "a calculated one from the Alexandria database"}, "ground_state": {"method": "r²SCAN+U", "program": "dft", "energy_above_hull_meV_per_atom": 37, "magnetic_order": "ferromagnetic", "kind_of_order_is_decided_in_this_method": false}, "notes_on_the_results": {"notes": ["In 10²¹ V/m², Vzz comes out as +8.66 (asymmetry 0.36) at U. That isn't given as a value, since the f shell may be partly filled, and this calculation can't be relied on for which of its orbitals are filled.", "Among the atoms of K, Vzz lies along 2 different directions.", "Where the asymmetry is near 1, Vzz's sign and axis say little.", "The remaining notes are on the crystal's structure and ground state.", "The magnetic order is undecided, since the lowest states are too close to rank with confidence.", "The gap depends on the order: in r²SCAN+U and on the same k-points, another state, with opposed spins and no net moment, has a gap that is 0.06 eV wider.", "The electrons with a U may settle in several states, and this is the lowest that a search found in this cell."]}, "run_times": {"this_property": ["r²SCAN+U single point with electric field gradients (20 atoms, 96 k-points, spin-polarised): 77 s on 16 vCPUs (Intel Xeon)."]}}